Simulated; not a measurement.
{"formula": "MnTi2S4", "space_group": "R3m", "property": "orbital make-up of the electronic states", "method": {"name": "r²SCAN, with Löwdin's projections of the states", "program": "our DFT code", "known_error": "In our tests on 61 crystals, our DFT code and VASP agreed within 0.05 eV on a centre and 1 point on a share nine times in ten, but another choice of orbitals often changes a share by 10 to 60% of itself, and typically moves a centre by 0.1 eV, or by 0.3 for an early metal's d and 0.7 for a metal's p."}, "notes": ["Our DFT code projects the states on free atoms' orbitals, made orthogonal by Löwdin's method, and our own script averages over energy, so counts and shares are approximate.", "A shell's centre is the mean energy of the middle 80% of its filled states, over all its element's atoms, and its marks are the means around their 10% and 90% points. Its count includes its share of the bonds, so a formally empty shell has one too.", "Energies are from the Fermi level, and states are counted down to −12 eV, or −17 for Ti 3d and S 3p. A shell may have gaps between its marks, so its centre is a mean and needn't be a level. Weight in a distant band can pull a mark far out, and the centre too.", "Densities of states are of both spins, and are converged to about 5%, except beside narrow peaks and in dips. Those at the Fermi level are averaged over about 0.1 eV, so beside a steep edge they take in its tail.", "The rest of the states lies in shells that aren't named, such as most elements' outer s, or in no orbital, as between the atoms. Most metals' empty p shells aren't projected on, so their neighbours' counts and shares take in part of that weight.", "The remaining notes are on the crystal's structure and ground state.", "Without a U, r²SCAN can turn an insulating sulfide or selenide with moments into a metal, as r²SCAN did GaV₄S₈ in our tests, though most such metals had no gap in HSE06 either.", "r²SCAN can give a metal moments that are too large, or that the real one lacks, and can choose the wrong order."], "caution": "The crystal's structure or ground state is in some doubt; see the notes after the results.", "structure": {"cell": {"a": 7.268, "c": 17.631}, "sites": [["Mn", "3a", 0, 0, 0], ["Mn", "3a", 0, 0, 0.2464], ["Ti", "3a", 0, 0, 0.6076], ["Ti", "9b", 0.1672, 0.8328, 0.4542], ["S", "3a", 0, 0, 0.3791], ["S", "3a", 0, 0, 0.8642], ["S", "9b", 0.1524, 0.8476, 0.7032], ["S", "9b", 0.1734, 0.8266, 0.1987]], "relaxed_in": "r²SCAN", "starting_structure": "a calculated one from the Alexandria database"}, "values": {"filled_shells": {"Mn 3d": {"electrons_per_atom": 5.3, "centre_eV": -3.52, "lower_mark_eV": -5.3, "upper_mark_eV": -1.8}, "Ti 3d": {"electrons_per_atom": 2.7, "centre_eV": -2.86, "lower_mark_eV": null, "upper_mark_eV": -0.2}, "S 3p": {"electrons_per_atom": 4.8, "centre_eV": -4.05, "lower_mark_eV": -5.8, "upper_mark_eV": -2.2}}, "states_at_the_fermi_level_per_eV_per_atom": 0.27, "mean_states_per_eV_per_atom_in_ranges_from_the_fermi_level": {"−1.5 to 0 eV": 0.23, "−0.3 to 0 eV": 0.47, "0 to 0.3 eV": 0.28, "0 to 1.5 eV": 0.77}, "shares_at_the_fermi_level_percent": {"Ti 3d": 85, "S 3p": 8, "Mn 3d": 3, "the rest": 4}, "states_at_the_fermi_level_per_eV_per_atom_of_its_element": {"Mn 3d": 0.06, "Ti 3d": 0.8, "S 3p": 0.038}}, "ground_state": {"method": "r²SCAN", "program": "our DFT code", "energy_above_hull_meV_per_atom": 39, "magnetic_order": "antiferromagnetic", "kind_of_order_is_decided_in_this_method": false}, "notes_on_the_results": {"notes": ["Part of Ti 3d lies far down, among the s bands, which pull its lower mark down to −7.7 eV, so that isn't given as a value.", "Within 1.5 eV of the Fermi level the density of states, per eV and atom and averaged over about 0.1 eV, is highest (1.54) at +1.00 eV. Unaveraged, it is under 0.002, as in a gap or a very light band, from about −1.02 to −0.67 eV.", "The remaining notes are on the crystal's structure and ground state.", "The crystal's relaxation began in space group Fd-3m with 14 atoms in the primitive cell, and didn't keep that symmetry.", "Another structure of this formula, one built by analogy in space group C2/m, lies 34 meV per atom below the crystal.", "The magnetic order is undecided, since the lowest states are too close to rank with confidence.", "Against the structure on which the magnetic orders were first compared, the lowest one's relaxation strains the crystal by up to 1.0% and shifts atoms by up to 0.20 Å."]}, "run_times": {"this_property": ["Our DFT code, r²SCAN single point with density of states (28 atoms, 6×6×6 k-mesh, 11×11×11 k-mesh for the density of states, spin-polarised): 6.2 min on 16 vCPUs (Intel Xeon)."]}}